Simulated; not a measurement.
{"subject": "Segregation of W in place of Ti to the (113) twin boundary of TiSi2 (C54)", "series": ["Guests in place of Ti at the (113) twin boundary of TiSi2 (C54), in which the guest changes", "W in place of Ti at the grain boundaries of TiSi2 (C54), in which the boundary changes"], "method": "Plane-wave PAW r²SCAN, at a cutoff of 360 eV, with no spin–orbit coupling, zero-point energy or entropy. The periodic cell has 144 sites and one guest for every 0.72 nm² of the boundary, 8.3 Å from its images. Its size is fixed, and its second boundary, whose atoms are held, is 14.3 Å away. The learned potential PET-MAD proposed forms at the boundary from 43 starts. r²SCAN relaxed 6 of those forms, mostly the likeliest to be lowest. The perfect crystal, in a cell of 96 sites, was searched likewise. Throughout, the perfect crystal included, the guest replaces one Ti atom. It may prefer another sort of site, which isn't compared here. A guest beside a vacancy wasn't tried, and a large one may lie lower there. Relaxations ran to 0.015 eV/Å, looser than the program's default, on 5 k-points with a Gaussian smearing of 0.25 eV. Each energy is a single point on 28 k-points, at a smearing of 0.15 eV, with a search for lower electronic states, extrapolated to no smearing. In those the program solves a few k-points and interpolates to the rest, which isn't its default, and the search's trials take a coarser mesh. The other cells' meshes are about as dense. The other methods are such single points on r²SCAN's lowest structures, scaled to their own volume of TiSi2: PBEsol (330 eV, lengths × 0.996) and RPBE (330 eV, lengths × 1.0114). Neighbours are an element's atoms up to 1.25 times as far as its nearest. A Bader charge is left out where the program warned that the basins are ill-defined. A segregation energy is a form's energy less that of the guest's lowest form in the perfect crystal, so a negative one means that the boundary binds it. Whether the guest would dissolve or precipitate isn't tested.", "known_errors": "In our tests on 6 cases in conducting compounds, twice the area moved the lowest segregation energy by 0.03 eV on average (3% of the mean size, and at most 0.05 eV), and the change in the work of separation by 0.02 eV on average (2% of the mean size, and at most 0.03 eV). Harder searches on other potentials found a form over 0.05 eV lower, in the bulk or at the boundary, in 1 of 20 random cases, and on the faces in 1 of 20. The wider cells were of NiAl, RuAl and TiN, the searches were in those, ZrN and TaN, and neither had a silicide or an antisite.", "lab_check": "Too few measurements could be compared to pass or fail our segregation energies in conducting compounds. Against the only one, a loosely measured free energy in NiAl, r²SCAN bound the guest too strongly, by 438% of the measured size.", "clean_boundary": {"method": "r²SCAN", "crystal": "C54", "disorientation_deg": 68.98, "energy_J_m2": 1.369, "excess_volume_A": 0.21, "work_of_separation_J_m2": 2.84, "roomiest_hole_radius_A": 2.13, "roomiest_hole_radius_in_the_bulk_A": 1.74, "repeat_in_coincidence_cells": 1, "found_by": "A search of 7,218 trials on interatomic potentials, ranked by the learned PET-MAD, varied the grains' slide, the boundary's number of atoms and its repeat, at the crystal's composition. r²SCAN relaxed the lowest candidates, and this is the lowest of those that ended soundly, or the simplest that ties with it. Another form lies within 3% of its energy."}, "in_the_perfect_crystal": [{"form": "in place of Ti", "r²SCAN": {"site_without_the_guest": {"neighbours": "10 Si at a mean 2.67 Å and 4 Ti at a mean 3.19 Å", "Voronoi_volume_A3": 14.0}, "guest_to_neighbours_A": {"Si": [2.56, 2.56, 2.56, 2.56, 2.75, 2.75, 2.75, 2.75, 2.77, 2.78], "Ti": [3.18, 3.19, 3.19, 3.19]}, "guest_Voronoi_volume_A3": 14.1, "largest_move_of_the_host_A": 0.04, "guest_Bader_charge_e": 0.14}}], "at_the_boundary": [{"form": "in place of Ti, 1.2 Å from the plane", "such_places_per_nm2": 2.79, "r²SCAN": {"site_without_the_guest": {"neighbours": "8 Si at a mean 2.63 Å and 4 Ti at a mean 3.24 Å", "Voronoi_volume_A3": 15.1}, "guest_to_neighbours_A": {"Si": [2.47, 2.49, 2.51, 2.53, 2.58, 2.6, 2.68, 2.78], "Ti": [3.11, 3.11, 3.3, 3.32]}, "guest_Voronoi_volume_A3": 14.3, "largest_move_of_the_host_A": 0.26, "guest_Bader_charge_e": -0.01, "segregation_energy_eV": 0.02}}, {"form": "in place of Ti, 3.5 Å from the plane", "such_places_per_nm2": 2.79, "r²SCAN": {"site_without_the_guest": {"neighbours": "10 Si at a mean 2.67 Å and 4 Ti at a mean 3.21 Å", "Voronoi_volume_A3": 14.0}, "guest_to_neighbours_A": {"Si": [2.47, 2.53, 2.54, 2.57, 2.71, 2.72, 2.78, 2.79, 2.8, 2.82], "Ti": [3.15, 3.17, 3.25, 3.29]}, "guest_Voronoi_volume_A3": 14.1, "largest_move_of_the_host_A": 0.05, "guest_Bader_charge_e": 0.11, "segregation_energy_eV": 0.15}}, {"form": "in place of Ti, 1.3 Å from the plane (the roomiest site)", "such_places_per_nm2": 2.79, "r²SCAN": {"site_without_the_guest": {"neighbours": "8 Si at a mean 2.66 Å and 5 Ti at a mean 3.24 Å", "Voronoi_volume_A3": 15.9}, "guest_to_neighbours_A": {"Si": [2.47, 2.5, 2.51, 2.57, 2.63, 2.69, 2.72, 2.75], "Ti": [3.04, 3.14, 3.27, 3.4, 3.43]}, "guest_Voronoi_volume_A3": 15.4, "largest_move_of_the_host_A": 0.13, "segregation_energy_eV": 0.27}}, {"form": "in place of Ti, 2.9 Å from the plane (the tightest site)", "such_places_per_nm2": 2.79, "r²SCAN": {"site_without_the_guest": {"neighbours": "10 Si at a mean 2.65 Å and 4 Ti at a mean 3.19 Å", "Voronoi_volume_A3": 13.8}, "guest_to_neighbours_A": {"Si": [2.47, 2.57, 2.57, 2.59, 2.67, 2.69, 2.72, 2.74, 2.77, 2.82], "Ti": [3.16, 3.17, 3.19, 3.24]}, "guest_Voronoi_volume_A3": 13.9, "largest_move_of_the_host_A": 0.07, "guest_Bader_charge_e": 0.14, "segregation_energy_eV": 0.29}}, {"form": "in place of Ti, 2.0 Å from the plane", "such_places_per_nm2": 2.79, "r²SCAN": {"site_without_the_guest": {"neighbours": "10 Si at a mean 2.67 Å and 3 Ti at a mean 3.16 Å", "Voronoi_volume_A3": 14.3}, "guest_to_neighbours_A": {"Si": [2.49, 2.55, 2.58, 2.62, 2.64, 2.66, 2.67, 2.81, 2.84, 2.9], "Ti": [3.08, 3.15, 3.23]}, "guest_Voronoi_volume_A3": 14.3, "largest_move_of_the_host_A": 0.16, "guest_Bader_charge_e": 0.11, "segregation_energy_eV": 0.4}}, {"form": "in place of Ti, 0.5 Å from the plane", "such_places_per_nm2": 2.79, "r²SCAN": {"site_without_the_guest": {"neighbours": "10 Si at a mean 2.72 Å and 4 Ti at a mean 3.29 Å", "Voronoi_volume_A3": 15.3}, "guest_to_neighbours_A": {"Si": [2.53, 2.56, 2.61, 2.63, 2.64, 2.65, 2.74, 2.78, 2.97, 2.98], "Ti": [3.22, 3.27, 3.27, 3.35]}, "guest_Voronoi_volume_A3": 15.0, "largest_move_of_the_host_A": 0.11, "guest_Bader_charge_e": 0.2, "segregation_energy_eV": 0.41}}], "lowest_form": {"segregation_energy_eV": {"r²SCAN": 0.02, "PBEsol": 0.06, "RPBE": 0.01}, "agreement": "In PBEsol the guest prefers the bulk. In r²SCAN and RPBE the value is within 0.05 eV of zero. They span 0.05 eV, or 83% of the largest."}, "cohesion": {"method": "The cell is parted at a weak cut, though not the weakest, by 13 Å of vacuum, with a dipole correction, and relaxed. The change in the work of separation is the guest's energy on the faces less that in its lowest form at the boundary (Rice and Wang's measure), so a positive one strengthens it and a negative one embrittles it. This is ideal brittle parting, with no plasticity, and it matters only as far as the guest gathers there. r²SCAN relaxed 4 of the potential's forms on the faces.", "lab_check": "Too few measurements could be compared to pass or fail our changes to cohesion in conducting compounds. r²SCAN had the right sign for 0 of 2 guests that mechanical tests find to strengthen NiAl's boundaries, or for 2 of 2 with the guest left where the cut finds it. No other compound was checked.", "doubts": ["Some of these results are doubtful; see the notes after them."], "with_the_guest_in_its_lowest_form_on_or_just_under_either_face": {"form": "in place of Ti, 2.8 Å beneath the outermost plane of a face that ends in Si", "r²SCAN": {"site_without_the_guest": {"neighbours": "10 Si at a mean 2.76 Å and 4 Ti at a mean 3.19 Å", "Voronoi_volume_A3": 15.7}, "guest_to_neighbours_A": {"Si": [2.51, 2.53, 2.56, 2.63, 2.66, 2.71, 2.71, 2.72, 2.74, 2.75], "Ti": [3.12, 3.12, 3.26, 3.28]}, "guest_Voronoi_volume_A3": 13.8, "largest_move_of_the_host_A": 1.06, "guest_Bader_charge_e": 0.13, "change_in_work_function_eV": -0.06, "segregation_energy_eV": -0.04}, "change_in_work_of_separation_eV_per_guest": {"r²SCAN": -0.07, "PBEsol": -0.17, "RPBE": -0.1}, "at_this_coverage": {"r²SCAN": {"J_m2": -0.02, "percent_of_the_clean_work": -0.6}}, "agreement": "The methods agree on the sign. In r²SCAN, PBEsol and RPBE it lowers the work of this parting, which may not be the easiest. They span 0.10 eV, or 59% of the largest."}, "with_the_guest_left_where_that_cut_finds_it": "That cut misses the guest, which stays 1.2 Å under a face.", "notes_on_the_results": {"doubts": ["So its faces are metastable, and the value of a guest that disturbs them is unsure by up to about 0.5 eV."]}}, "structure": {"about": "The lowest form at the boundary, relaxed in r²SCAN, in Å, from the guest outwards. The boundary is normal to z.", "cell": [[9.515, 0.0, 0.0], [3.6, 7.522, 0.0], [0.0, 0.0, 28.52]], "atoms": "W 0.00 0.00 0.00; Si 0.05 0.08 -2.47; Si -0.02 2.38 -0.74; Si 1.15 -0.74 2.10; Si -2.17 0.92 0.90; Si -0.04 -2.17 -1.38; Si -2.26 -1.21 -0.44; Si 2.33 1.00 0.85; Si 2.46 -1.20 -0.46; Ti 2.37 1.20 -1.61; Ti -2.40 1.20 -1.58; Si -0.05 2.29 2.26; Ti -1.23 -1.64 2.59; Ti 1.15 -3.00 0.81; Si 2.33 -1.00 -3.14; Si -2.43 -1.00 -3.11; Si -0.03 0.03 4.09; Si -2.25 3.44 -0.29; Si -3.59 -0.76 2.16; Si 2.53 3.43 -0.30; Ti 2.43 1.18 3.32; Ti -2.40 1.20 3.35; Si 1.13 1.92 -3.74; Si -1.17 2.98 -2.97; Ti -0.03 -2.17 -3.94; Si 2.27 3.41 1.96; Ti 2.33 -3.34 -2.22; Si -2.50 3.40 1.97; Si 1.15 -2.92 3.44; Ti -2.44 -3.36 -2.20; Ti 3.52 -1.67 2.64; Ti 4.75 0.08 0.12; Ti -3.62 -2.97 0.84; Ti -1.23 0.76 -4.54; Si 4.78 0.11 -2.41; Si 4.77 2.39 -0.83; Si -4.81 -2.16 -1.36; Si 1.19 -0.40 -5.31; Si 2.33 -1.14 4.84; Si -2.43 -1.15 4.83; Ti -0.04 2.40 4.98; Si -3.62 1.91 -3.74; Si 3.60 2.99 -2.99; Si 4.72 2.31 2.36; Si -3.62 -2.93 3.46; Ti 3.54 0.76 -4.54; Si 2.31 3.53 4.35; Ti -0.02 -2.23 5.64; Si -2.45 3.55 4.36; Si 2.36 -3.30 -4.75; Si -2.40 -3.30 -4.74; Si 4.73 0.04 4.12; Si -1.26 -1.50 -6.07; Si -3.57 -0.40 -5.30; Si 2.38 1.21 5.84; Si -2.38 1.21 5.85; Si -1.25 3.11 -5.50; Ti -4.80 -2.17 -3.92; Si -0.06 0.11 6.60; Ti 1.15 1.96 -6.29; Si 3.50 -1.50 -6.07; Si 3.50 3.11 -5.51; Si -1.21 0.82 -7.08; Ti 4.72 2.41 5.02; Ti 1.13 -2.66 -6.87; Ti -3.61 1.96 -6.29; Si 2.34 -3.39 6.47; Si -2.43 -3.39 6.46; Ti -4.78 -2.23 5.65; Ti 2.33 -1.03 7.39; Ti -2.42 -1.03 7.38; Si 1.12 -0.29 -7.80; Si -1.24 3.02 7.18; Si 3.55 0.81 -7.08; Si 4.69 0.12 6.62; Ti -3.62 -2.66 -6.87; Ti 1.16 1.87 7.97; Si -0.02 -2.19 8.19; Si 3.51 3.02 7.19; Si -3.64 -0.29 -7.80; Si -0.08 2.63 -8.43; Ti -1.28 -1.45 -8.62; Si 2.37 3.72 -7.65; Si -2.39 3.72 -7.65; Si -1.19 0.72 8.76; Ti -3.60 1.88 7.98; Ti 3.48 -1.45 -8.62; Si 3.56 0.72 8.77; Si 1.11 -0.39 9.52; Ti 2.33 1.44 -9.25; Ti -2.43 1.44 -9.25; Si -4.78 -2.19 8.19; Si 1.12 -2.54 -9.42; Si 2.30 -3.29 8.96; Si -2.46 -3.29 8.96; Si -0.02 0.32 -9.91; Si 4.68 2.63 -8.43; Si -3.64 -0.39 9.52; Ti -1.21 3.07 9.73; Si -3.64 -2.54 -9.41; Ti -1.24 -1.53 10.34; Si 1.20 1.92 10.52; Ti 3.54 3.08 9.73; Si -1.29 -3.71 -10.16; Si 4.74 0.31 -9.91; Ti 3.52 -1.53 10.34; Si 2.29 -0.74 -10.79; Si -2.47 -0.74 -10.79; Si -3.56 1.92 10.52; Ti -0.13 2.68 -10.96; Si -1.26 0.84 11.28; Si 1.17 -2.70 11.15; Ti -0.08 -1.99 -11.60; Si 3.50 0.84 11.28; Si -3.59 -2.70 11.14; Ti 1.17 -0.35 12.05; Ti 4.63 2.68 -10.96; Si 2.35 1.51 -11.93; Si -2.41 1.51 -11.93; Si 0.03 0.42 -12.30; Si -6.05 -3.71 -10.16; Ti -3.58 -0.35 12.05; Si 2.32 3.72 11.86; Si -2.44 3.72 11.86; Si 2.27 -2.89 -12.12; Si -2.49 -2.89 -12.12; Ti -4.84 -1.99 -11.60; Ti -0.03 2.62 12.66; Si -1.21 -1.54 12.91; Si 4.78 0.42 -12.30; Si 3.55 -1.54 12.91; Ti 2.34 -0.69 -13.42; Ti -2.42 -0.69 -13.42; Si -0.03 2.83 -13.42; Si 2.33 1.45 13.45; Si -2.43 1.45 13.45; Ti 4.73 2.62 12.66; Si -0.18 0.38 13.96; Si 1.03 -2.50 13.81; Si 4.73 2.83 -13.42; Si -3.73 -2.50 13.81; Ti -1.22 -3.74 -14.12; Si 4.58 0.38 13.96; Ti -5.98 -3.74 -14.12"}, "run_times": ["relaxations with the learned potential PET-MAD, which propose the guest's sites, 3 runs (96 to 144 atoms): 41 to 282 s each on 16 vCPUs (AMD EPYC, Intel Xeon).", "r²SCAN relaxation, 17 runs (96 to 144 atoms): 70 to 768 s each on 8 vCPUs (AMD EPYC, Intel Xeon).", "r²SCAN single point, with a search for lower electronic states, in the DFT code, 2 runs (96 atoms): 283 to 284 s each on 8 vCPUs (AMD EPYC).", "PBEsol stresses of the perfect crystal, for its lattice, in the DFT code (6 atoms): 76 s on 16 vCPUs (AMD EPYC).", "PBEsol single point, with a search for lower electronic states, in the DFT code, 2 runs (96 atoms): 220 to 390 s each on 8 vCPUs (AMD EPYC, Intel Xeon).", "RPBE stresses of the perfect crystal, for its lattice, in the DFT code (6 atoms): 59 s on 16 vCPUs (AMD EPYC).", "RPBE single point, with a search for lower electronic states, in the DFT code, 2 runs (96 atoms): 139 to 164 s each on 8 vCPUs (AMD EPYC, Intel Xeon).", "r²SCAN single point, with a search for lower electronic states, in the DFT code (144 atoms): 31 s on one H200.", "r²SCAN single point, with a search for lower electronic states, in the DFT code, 9 runs (144 atoms): 298 to 1,413 s each on 16 vCPUs (AMD EPYC, Intel Xeon).", "PBEsol single point, with a search for lower electronic states, in the DFT code (144 atoms): 235 s on 16 vCPUs (AMD EPYC).", "PBEsol single point, with a search for lower electronic states, in the DFT code (144 atoms): 20 s on one H200.", "RPBE single point, with a search for lower electronic states, in the DFT code (144 atoms): 229 s on 16 vCPUs (AMD EPYC).", "RPBE single point, with a search for lower electronic states, in the DFT code, 2 runs (144 atoms): 18 to 22 s each on one H200.", "r²SCAN single point, with a search for lower electronic states, in the DFT code (144 atoms): 60 s on one H100.", "PBEsol single point, with a search for lower electronic states, in the DFT code, 3 runs (144 atoms): 24 to 25 s each on one H100.", "RPBE single point, with a search for lower electronic states, in the DFT code, 2 runs (144 atoms): 26 to 28 s each on one H100."]}